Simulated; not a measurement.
{"property": "capture of carriers at a defect's level", "host": "wurtzite AlN", "formula": "AlN", "space_group": "P6_3mc", "defect": "Ga on a site of Al next to a vacancy of N", "symbol": "Ga_Al–v_N", "level": "(+1/0)", "series": ["Capture at the levels of Ga_Al–v_N in wurtzite AlN", "Capture at the (+1/0) level of Ga_Al in wurtzite AlN, alone and with a neighbouring defect", "Capture at the (+1/0) level of v_N in wurtzite AlN, alone and with a neighbouring defect"], "method": "Every value is calculated by DFT, and not measured, in our plane-wave PAW DFT code. Each is under its method's name: the screened hybrid HSE06; DD-r²SCAN, which is r²SCAN with a share of 1/ε∞ = 0.236 of unscreened exact exchange; the middle-range hybrid HISS; or plain r²SCAN, whose gap is too narrow. The cell has 160 sites, on r²SCAN's lattice, with one mean-value k-point and smooth cutoffs centred on 480 eV (HSE06 and HISS) and 510 eV (DD-r²SCAN and r²SCAN). Each charge's start came from a search of many sites, shapes and spins in r²SCAN and HSE06, on an earlier build. HSE06 relaxed those starts. To find two states that a downhill path joins, one charge's structure is then given the other charge and relaxed. Each method relaxed both states at those spins, and followed each along the line through the minima, with closed shells kept unpolarised. Lower electronic states were searched for at both minima's structures, and not at the other points. The points take a looser SCF tolerance than the default, which moved a test's energy by under 0.2 meV. Where the carrier leaves its orbital on the defect, the difference of the two curves is extended as a straight line. Levels have Kumagai and Oba's correction (Phys. Rev. B 89, 195205), and count from that method's own band edges. The ions beyond the cell are added, as a second vibration that a point charge displaces, to the relaxation energies, Huang–Rhys factors, light, barriers and cross-sections. Cross-sections follow Alkauskas, Yan and Van de Walle (Phys. Rev. B 90, 075202), on each method's anharmonic curves. All take HSE06's electron–phonon coupling with the bands within 26 meV of the edge, uncorrected for the cell's charge, and a point charge's Sommerfeld factor at HSE06's harmonic mean mass. That analysis is by our own code. There is no spin–orbit coupling, dispersion term, vibrational entropy or narrowing of the gap by vibrations.", "lab_check": {"result": "This kind missed most of the marks that were set before it was compared with measurements. Only its levels passed. The figures are HSE06's, mostly for Si, Ge and GaN, and no gate oxide or silicon nitride was checked.", "levels": "Passed in HSE06 and DD-r²SCAN, and missed in the other two. 55 of 57 were found, and missed by 0.13 eV on average (10% of the gap), and by up to 0.67. DD-r²SCAN's missed by 0.13, HISS's by 0.18 and r²SCAN's by 0.28. Differences within a host missed by 0.14 eV, which is 90% of their mean size, though those over 0.2 eV had the right sign in 93% of pairs. The only three in oxides (Ga₂O₃ and ZnO) were all about 0.4 eV too shallow (34 to 71% of their depth). HSE06's gaps of GaN and AlN are 8% too narrow, and the other hybrids' 5 to 16% too wide. Oxides' gaps may be further off.", "relaxation_energies": "Missed. 20 were too large by 0.17 eV on average (53% of the measured mean), as an offset and not a factor, and the other hybrids' were larger still. In GaN about 0.07 eV of that comes from how the measured ones are defined. Changes within a host were good to 28%, and those over 0.1 eV had the right sign in 96% of pairs. Ten phonon energies were 37% too low, largely as they leave out the ions beyond the cell.", "light": "Missed. All 16 energies were too low, by 0.45 eV on average (17%; DD-r²SCAN's missed by 12% and HISS's by 11%) and by up to 1.3 in ZnO, though changes over 0.2 eV within a host all had the right sign. Ten widths in GaN were within 11% on average, but their order was unreliable.", "cross_sections": "Missed badly. 30 of 44 got a value. The 16 that release under three times their relaxation energy were off by a median factor of 10, and by up to 10⁵. The other 14 were off by a median factor of about 6,000, and by up to 10¹⁰ or more, nearly all too low, as were all 7 at attractive centres.", "barriers": "Missed. The cross-sections' own had a value for only 11, which missed by 0.02 eV on average, or as much as their size. Of the 16 classical barriers on the curves, 8 were under 0.1 eV, and the rest were 0.12 to 2.3 eV. So a high barrier or a small cross-section here doesn't show that the real capture is slow."}, "known_error": "A random sample, of 69 levels of 25 defects, was repeated in HSE06 in a cell about twice as large, at one k-point. In gaps over 2 eV the levels moved by 0.3% of the gap on average, the relaxation energies by 1.5% of their mean and the barriers by 5% of theirs. In narrower gaps those were 1.3%, 7% and 27%, the last mostly in a few cases. Cross-sections typically moved under twofold, but at worst by over 10⁵ (in Ge). By the later, fuller set of those repeats, about one in nine distances between the minima, and one in seven Huang–Rhys factors, moved by 10% or more. Searching 26 crossings in all coordinates changed their barriers by about 20% of their mean, and lowered 5 by over 0.1 eV. In a small cell, VASP's HSE06 repeated 172 sums of the two relaxation energies to 0.3% of their mean in the wider gaps, and to 0.5% in the narrower. In one more it ended in another electronic state, and was 55% higher. A barrier that rests on an extended curve is rough. Searching 61 defects again, with three times the random moves, found a lower state at 7 of their 183 stable charges (4%).", "definitions": "Q is the mass-weighted distance along the straight line from the higher charge's minimum (x = 0) to the lower's (x = 1). A charge's relaxation energy is its energy at the other's structure above its own minimum. Its phonon energy is from the cell's curvature along Q about that minimum, and its Huang–Rhys factor counts the phonons in its relaxation. A barrier on the curves is the least classical energy at which the two states meet, with the carrier at its band's edge. Tunnelling or a crossing off the line can make a real activation energy far lower, and a repulsive centre's field adds to it. Marcus's is (released − λ)²/4λ, for the mean relaxation energy λ, where the two are within twofold. A capture is inverted if it releases more than the final charge's relaxation energy. Light's energies are vertical ones, between the level and that band's edge. They're given where they lie in the gap and both charges keep the carrier on the defect, and don't show that it glows. A width is at half height, for a Gaussian. It takes one vibration along the line for all those in the cell, and so is narrower than they would give wherever soft and stiff ones both take part. A cross-section is for direct capture by many phonons alone, into one final structure, and is the coefficient over √(3kT/m), with the density-of-states mass. It leaves out capture through excited or hydrogen-like states, other vibrations, Auger capture and light, so a real one can be far larger. The carrier is taken to be in its band, though many oxides trap holes by themselves. A host's atom between the sites, with an empty site beside it, has sometimes just swung aside by about 1 Å, with its bonds whole. A small v is a vacancy.", "band_gap_eV": {"HSE06": 5.59, "DD-r²SCAN": 6.65, "HISS": 6.62, "r²SCAN": 4.91}, "level_above_valence_band_eV": {"HSE06": 4.07, "DD-r²SCAN": 4.56, "HISS": 4.66, "r²SCAN": 3.42}, "distance_between_the_minima_u½Å": {"HSE06": 1.95, "DD-r²SCAN": 1.96, "HISS": 1.97, "r²SCAN": 1.91}, "longest_move_of_an_atom_Å": {"HSE06": 0.16, "DD-r²SCAN": 0.17, "HISS": 0.17, "r²SCAN": 0.16}, "part_of_each_relaxation_energy_from_ions_beyond_the_cell_eV": 0.2, "states": [{"charge": 1, "net_spin_μB": 0, "structure_in_HSE06": "One Ga lies on a 4-fold site of Al, with 3 N at 1.95 to 1.96 Å. A 4-fold site of N is empty, 1.80 Å from the Ga.", "relaxation_energy_eV": {"HSE06": 0.86, "DD-r²SCAN": 0.9, "HISS": 0.93, "r²SCAN": 0.84}, "phonon_energy_meV": {"HSE06": 38, "DD-r²SCAN": 39, "HISS": 39, "r²SCAN": 38}, "Huang_Rhys_factor": {"HSE06": 19.0, "DD-r²SCAN": 20.0, "HISS": 21.0, "r²SCAN": 19.0}}, {"charge": 0, "net_spin_μB": 1, "structure_in_HSE06": "One Ga lies on a 4-fold site of Al, with 3 N at 1.97 to 2.00 Å. A 4-fold site of N is empty, 1.84 Å from the Ga.", "relaxation_energy_eV": {"HSE06": 0.86, "DD-r²SCAN": 0.9, "HISS": 0.93, "r²SCAN": 0.84}, "phonon_energy_meV": {"HSE06": 40, "DD-r²SCAN": 41, "HISS": 41, "r²SCAN": 40}, "Huang_Rhys_factor": {"HSE06": 18.0, "DD-r²SCAN": 19.0, "HISS": 19.0, "r²SCAN": 18.0}}], "electron_capture": {"reaction": "Ga_Al–v_N(+1) + e⁻ → Ga_Al–v_N(0)", "centre": "attractive", "energy_released_eV": {"HSE06": 1.53, "DD-r²SCAN": 2.08, "HISS": 1.96, "r²SCAN": 1.49}, "barrier_rests_on_an_extended_curve_in": "HSE06, DD-r²SCAN, HISS and r²SCAN", "Marcus's_barrier_eV": {"HSE06": 0.13, "DD-r²SCAN": 0.39, "HISS": 0.29, "r²SCAN": 0.13}, "emitted_light_eV": {"HSE06": 0.67, "DD-r²SCAN": 1.18, "HISS": 1.03, "r²SCAN": 0.65}, "its_width_at_0_K_eV": {"HSE06": 0.49, "DD-r²SCAN": 0.51, "HISS": 0.51, "r²SCAN": 0.49}, "absorbed_light_that_frees_the_carrier_eV": {"HSE06": 2.39, "DD-r²SCAN": 2.98, "HISS": 2.89, "r²SCAN": 2.33}, "doubts_on_the_cross_section": "An attractive centre often captures much faster through its hydrogen-like states.", "direct_multiphonon_cross_section_at_300_K_cm²": {"HSE06": 3.5e-16, "DD-r²SCAN": 2e-18, "HISS": 1.3e-17, "r²SCAN": 4.1e-16}, "its_range_among_the_hybrids_in_decades": 2.2, "in_HSE06": {"coupling_eV_per_u½Å": 0.011, "coupling_taken_at": "Ga_Al–v_N(0)", "Sommerfeld_factor_at_300_K": 11.0, "coefficient_at_300_K_cm³_per_s": 7.5e-09, "cross_section_cm²": {"150 K": 4.1e-16, "450 K": 4e-16}, "its_activation_energy_near_300_K_eV": 0.0}}, "hole_capture": {"reaction": "Ga_Al–v_N(0) + h⁺ → Ga_Al–v_N(+1)", "centre": "neutral", "energy_released_eV": {"HSE06": 4.07, "DD-r²SCAN": 4.56, "HISS": 4.66, "r²SCAN": 3.42}, "barrier_on_the_curves_eV": {"HSE06": "over 2.5", "DD-r²SCAN": "over 2.5", "HISS": "over 2.5", "r²SCAN": "over 2.5"}, "Marcus's_barrier_eV": {"HSE06": "over 2.5", "DD-r²SCAN": "over 2.5", "HISS": "over 2.5", "r²SCAN": 1.98}, "emitted_light_eV": {"HSE06": 3.2, "DD-r²SCAN": 3.66, "HISS": 3.72, "r²SCAN": 2.58}, "its_width_at_0_K_eV": {"HSE06": 0.51, "DD-r²SCAN": 0.52, "HISS": 0.53, "r²SCAN": 0.51}, "absorbed_light_that_frees_the_carrier_eV": {"HSE06": 4.92, "DD-r²SCAN": 5.46, "HISS": 5.58, "r²SCAN": 4.26}, "doubts_on_the_cross_section": "In HSE06 the capture releases over three times its relaxation energy, where one vibration gives far too little, and other routes usually take over.", "direct_multiphonon_cross_section_at_300_K_cm²": {"HSE06": "under 1e-24", "DD-r²SCAN": "under 1e-24", "HISS": "under 1e-24", "r²SCAN": "under 1e-24"}, "in_HSE06": {"coupling_eV_per_u½Å": 0.0028, "coupling_taken_at": "Ga_Al–v_N(+1)", "Sommerfeld_factor_at_300_K": 1.0}}, "agreement_between_methods": {"the_level_lies": {"in the gap's upper half": "HSE06, DD-r²SCAN, HISS and r²SCAN"}, "the_lower_barrier_on_the_curves_is": {"the electron's": "HSE06, DD-r²SCAN, HISS and r²SCAN"}, "the_electron's_capture_is": {"inverted": "HSE06, DD-r²SCAN, HISS and r²SCAN"}, "the_hole's_capture_is": {"inverted": "HSE06, DD-r²SCAN, HISS and r²SCAN"}, "range_of_λ_among_the_hybrids_as_percent_of_its_mean": 8}, "atoms_in_HSE06": {"orbital_that_takes_the_carrier": "By Löwdin's projections at x = 0.5 and one k-point, which can make like atoms differ, it has 28% on Ga1 (mostly s), 13% on Al3 (mostly p), 12% on Al1 (mostly p), 7% on Al2 (mostly p) and 5% on N3 (mostly p), and 3% on the half of the atoms that is furthest from the defect.", "bonds_and_near_distances_that_change_most_Å_from_+1_to_0": ["Al1–Al3 3.265 → 2.998", "Al2–Al3 3.268 → 3.032", "Al2–Al1 3.244 → 3.022", "N6–Al3 1.845 → 1.898", "N2–Ga1 1.947 → 1.996", "N8–Al2 1.861 → 1.908", "Al1–N4 1.868 → 1.914", "Al5–N7 1.912 → 1.875", "Al4–N5 1.930 → 1.894"], "shortest_distances_between_a_vacancy's_neighbours_Å": ["Al–Ga 3.09 → 2.95 (3.11 in the perfect crystal)", "Al–Ga 3.09 → 3.10 (3.11 in the perfect crystal)", "Al–Ga 3.13 → 3.13 (3.07 in the perfect crystal)", "Al–Al 3.26 → 3.00 (3.07 in the perfect crystal)", "Al–Al 3.24 → 3.02 (3.11 in the perfect crystal)", "Al–Al 3.27 → 3.03 (3.07 in the perfect crystal)"], "columns": "atom | place at x = 0, in Å from the defect's middle | move to x = 1, in Å | moments at x = 0 and 1, in μB | Bader charges likewise", "nearest_atoms": ["Ga1 | -0.74 0.43 0.28 | 0.03 0.06 0.07 | 0.00 0.22 | 0.80 0.87", "N1 | -0.79 2.28 -0.30 | -0.04 0.06 0.00 | 0.00 0.05 | -2.26 -2.29", "N2 | -2.37 -0.45 -0.30 | 0.01 0.03 0.02 | 0.00 0.01 | -2.26 -2.28", "N3 | -0.80 0.46 2.24 | -0.05 0.03 0.10 | 0.00 0.06 | -2.27 -2.30", "Al1 | 0.73 -2.29 0.33 | 0.06 0.08 -0.09 | 0.00 0.12 | 2.22 1.91", "Al2 | 2.35 0.52 0.33 | -0.12 -0.07 -0.05 | 0.00 0.09 | 2.22 2.16", "Al3 | 0.73 -0.42 -2.34 | 0.06 -0.07 0.13 | 0.00 0.12 | 2.31 1.98", "N4 | 0.74 -2.21 2.20 | 0.01 0.02 -0.04 | 0.00 0.00 | -2.48 -2.48", "N5 | 0.74 -2.22 -2.76 | 0.01 -0.04 -0.05 | 0.00 0.04 | -2.49 -2.50", "N6 | -0.82 0.48 -2.78 | 0.05 -0.03 0.04 | 0.00 0.00 | -2.48 -2.48", "N7 | 2.29 -3.10 -0.29 | 0.04 -0.06 0.00 | 0.00 0.04 | -2.48 -2.50", "N8 | 3.83 -0.43 -0.29 | 0.01 0.00 0.01 | 0.00 0.02 | -2.48 -2.49", "Al4 | 0.74 -2.23 -4.69 | 0.00 -0.01 -0.01 | 0.00 0.01 | 2.48 2.48", "Al5 | 2.29 -4.92 0.30 | 0.01 -0.02 0.00 | 0.00 0.01 | 2.48 2.48"]}, "curves_in_HSE06": {"columns": "x | Q in u½Å | the cell's energy in eV above its own minimum, of Ga_Al–v_N(+1) | of Ga_Al–v_N(0). Brackets mark a point that the curve leaves out, as one charge's electrons are changing their state there or before it, and a dash one that wasn't obtained.", "points": ["-2.07 | -4.03 | 2.592 | –", "-1.50 | -2.93 | 1.393 | –", "-0.97 | -1.90 | 0.594 | –", "-0.46 | -0.90 | 0.137 | (1.243)", "0.00 | 0.00 | 0.000 | 0.656", "0.25 | 0.49 | 0.041 | 0.381", "0.50 | 0.97 | 0.164 | 0.173", "0.75 | 1.46 | 0.371 | 0.044", "1.00 | 1.95 | 0.664 | 0.000", "1.45 | 2.82 | 1.407 | 0.148", "1.89 | 3.69 | 2.442 | 0.611", "2.34 | 4.55 | 3.779 | 1.411", "2.79 | 5.44 | 5.479 | 2.614"]}, "host_crystal": {"primitive_cell_Å": ["3.1071 0.0000 0.0000", "-1.5536 2.6908 0.0000", "0.0000 0.0000 4.9789"], "supercell_matrix": [[-4, 0, 0], [1, -2, 2], [2, 5, 0]], "nearest_image_Å": 12.4, "means_over_directions_in_r²SCAN": {"optical_permittivity": 4.24, "static_permittivity": 8.23, "mean_longitudinal_optical_phonon_meV": 113}, "masses_of_one_band_and_valley_in_HSE06": {"electron": {"density_of_states": 0.3, "harmonic_mean": 0.3}, "hole": {"density_of_states": 1.6, "harmonic_mean": 0.64}}}, "run_times": ["HSE06 relaxation and search for lower electronic states in our DFT code, 3 runs (159 atoms): 15 to 21 s each on one H100.", "HSE06 in our DFT code: both charges' relaxations, the points of both curves, and the searches for lower electronic states (159 atoms): 103 s on one H100.", "HSE06 relaxation of the perfect supercell, and band edges in the primitive cell, in our DFT code (160 atoms): 16 s on one H200.", "HSE06 electron–phonon couplings with the band edges in our DFT code (159 atoms): 76 s on one H100.", "DD-r²SCAN in our DFT code: both charges' relaxations, the points of both curves, and the searches for lower electronic states (159 atoms): 156 s on one H100.", "DD-r²SCAN relaxation of the perfect supercell, and band edges in the primitive cell, in our DFT code (160 atoms): 17 s on one H200.", "HISS in our DFT code: both charges' relaxations, the points of both curves, and the searches for lower electronic states (159 atoms): 165 s on one H100.", "HISS relaxation of the perfect supercell, and band edges in the primitive cell, in our DFT code (160 atoms): 34 s on one H200.", "r²SCAN in our DFT code: both charges' relaxations, the points of both curves, and the searches for lower electronic states (159 atoms): 464 s on 32 vCPUs (AMD EPYC 9755).", "r²SCAN relaxation of the perfect supercell, and band edges in the primitive cell, in our DFT code (160 atoms): 12 s on one H200."]}